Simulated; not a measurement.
{"formula": "Rh4ZnAl5", "space_group": "P4/mmm", "property": "Bader charges", "method": {"name": "r²SCAN, with Bader's analysis of the density", "program": "our DFT code", "known_error": "In our tests on over 100 crystals, our DFT code's and VASP's mean charges of an element differed by 0.01 e in the median, and by about 0.3 e at most, in perchlorates, where our DFT code's match a calculation with all the electrons."}, "notes": ["Sites are numbered by element in the order of the structure's list, and are given only where an element's atoms differ by 0.05 e or more.", "A Bader charge is not an oxidation state: in a salt it's usually smaller, and in an alloy it also counts how the atoms share the space.", "Our own script averages the atoms' charges, and gives any maximum of the density on a bond between two like atoms of a non-metal or metalloid to those atoms.", "Electrons between the atoms, as in an electride, count as an atom's unless the density has a maximum there."], "values": {"mean_charges_e": {"Rh": -2.2, "Zn": -0.89, "Al": 1.94}, "charges_of_unlike_sites_e": {"Rh1": -2.3, "Rh2": -2.1, "Al1": 2.07, "Al2": 1.76, "Al3": 2.05}, "mean_basin_volumes_Å3": {"Rh": 22.1, "Zn": 17.3, "Al": 5.9}}, "structure": {"cell": {"a": 2.998, "c": 15.014}, "sites": [["Rh", "2g", 0, 0, 0.2003], ["Rh", "2g", 0, 0, 0.4009], ["Zn", "1a", 0, 0, 0], ["Al", "1d", 0.5, 0.5, 0.5], ["Al", "2h", 0.5, 0.5, 0.1067], ["Al", "2h", 0.5, 0.5, 0.302]], "relaxed_in": "r²SCAN", "starting_structure": "a calculated one from the Alexandria database"}, "ground_state": {"method": "r²SCAN", "program": "our DFT code", "energy_above_hull_meV_per_atom": 51, "magnetic_order": "none"}, "run_times": {"this_property": ["Our DFT code, r²SCAN single point with Bader charges (10 atoms, 676 k-points): 36 s on 4 vCPUs (Intel Xeon)."]}}